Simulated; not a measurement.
{"formula": "Mn3Co", "space_group": "I4/mmm", "property": "magnetocrystalline anisotropy and orbital moments", "method": {"name": "r²SCAN with spin–orbit coupling, in the projected form, by second variation, summed by tetrahedra, without the spins' canting", "program": "dft", "known_error": "On 20 ferromagnetic metals in our tests, given their measured structures and orders, it had the measured easy direction for 16 and the anisotropy constant within a factor of two for 10, but another order can reverse its sign. r²SCAN has no unique form for spins that can tilt. On 60 random magnets with small cells, in the DFT code but with smearing, older PAW data and coarser k-meshes, the spin–orbit part in its multicollinear form, which we trust less, differed from the projected form's by a median of 21%, and had the other sign for 6."}, "notes": ["The anisotropy field is 2K/M, the magnetic hardness is √(K/μ₀M²), and the bound on the energy product is for a coercivity as large as that field.", "The anisotropy is for 0 K, and includes the dipolar energy. We haven't tested the orbital moments against measurements.", "The remaining notes are on the crystal's structure and ground state.", "r²SCAN puts the magnetic metals Cr, Fe and Co too low in energy beside many of their compounds, so one that has been made can seem unstable, most of all where that element is among its competing phases.", "r²SCAN can give a metal moments that are too large, or that the real one lacks, and can choose the wrong order.", "r²SCAN's large moments on Mn made several metals' volumes over 5% too large in our tests."], "caution": "The crystal's structure or ground state is in some doubt; see the notes after the results.", "values": {"anisotropy_constant_MJ_per_m3": 0.66, "anisotropy_energy_meV_per_magnetic_atom": 0.053, "easy_axis": "c", "direction_is_clear_of_the_k_point_error": true, "anisotropy_field_T": 1.5, "magnetic_hardness_parameter": 0.83, "bound_on_the_energy_product_kJ_per_m3": 241, "spin_magnetisation_T": 1.1, "orbital_moments_μB": {"spins along c": {"Mn1": 0.009, "Mn2": 0.011, "Mn3": 0.013, "Co": 0.052}, "spins along a": {"Mn1": 0.01, "Mn2": 0.009, "Mn3": 0.012, "Co": 0.052}}}, "structure": {"cell": {"a": 4.038, "c": 12.724}, "sites": [["Mn", "4c", 0, 0.5, 0], ["Mn", "4d", 0, 0.5, 0.25], ["Mn", "4e", 0, 0, 0.1302], ["Co", "4e", 0, 0, 0.3769]], "relaxed_in": "r²SCAN", "starting_structure": "a calculated one from the Alexandria database"}, "ground_state": {"method": "r²SCAN", "program": "dft", "energy_above_hull_meV_per_atom": 71, "magnetic_order": "ferrimagnetic"}, "notes_on_the_results": {"notes": ["In the calculated order, spins are opposed in all of the Mn2–Mn3 pairs at 2.53 Å and in none of the Co–Mn1 pairs at 2.56 Å. An element's sites are numbered as they come in the structure. The real crystal's pattern can be another.", "Spin–orbit coupling is added to the collinear state by second variation. In r²SCAN the spin moments within atomic spheres are Mn1 3.51, Mn2 3.46, Mn3 −3.52, Co 1.59 μB. The magnetic atoms are taken to be those of Mn1, Mn2, Mn3 and Co.", "The easy axis is c. Spins at right angles to it, along a, cost 0.053 meV per magnetic atom more, so K = 0.66 MJ/m³, to within about 0.01 from the k-points and how they are summed.", "In meV per magnetic atom, the energy along a less that along c is made of +0.061 from spin–orbit coupling in second variation with smearing, +0.001 from removing the smearing and −0.009 from the dipolar fields between the atoms (without a sample's shape). Half the change in each element's spin–orbit energy is Mn +0.025, Co +0.035. That splits what two elements cause together equally between them, and would add up to the first part if second order were exact.", "Orbital moments are means over a site's atoms, projected on orthogonalised (Löwdin) atomic orbitals, in second variation, and positive where parallel to the atom's spin.", "The dipolar part is summed over the spin density of the run without spin–orbit coupling. It leaves out each atom's field on itself, taking an atom to be all the points that lie nearest to it. With touching spheres as the atoms, it would be −0.010 meV per magnetic atom, in place of −0.009.", "In its projected form, r²SCAN sees the spin density only along the direction that is being tested, so a tilt of the spins away from that direction has no exchange field. Symmetry lets the spins cant when they lie along some of these directions. The projected form leaves out the energy of that canting, which can exceed the whole anisotropy, and reverse its sign.", "The finest k-mesh has 3,888 points. The directions' energies are summed on it by tetrahedra, which have no smearing but converge more slowly with the k-mesh. The density, the spin and orbital moments and the elements' shares have a Gaussian smearing of 0.1 eV. The PAW data and the cutoff, of 561 eV, are the defaults of the DFT code.", "The remaining notes are on the crystal's structure and ground state.", "The crystal's relaxation moved far from the starting structure.", "Another structure of this formula, one from the Materials Project in space group Cmcm, lies 7 meV per atom below the crystal."]}, "run_times": {"this_property": ["r²SCAN single point (8 atoms, 486 k-points, spin-polarised): 19 s on 4 vCPUs (Intel Xeon).", "NumPy and SciPy, dipolar sum over the spin density: 3 s on 4 vCPUs (Intel Xeon).", "r²SCAN single point with force-theorem magnetic anisotropy, continued from the converged state (8 atoms, 486 k-points, 3,888-point k-mesh for the non-self-consistent bands, spin-polarised): 2.6 min on 4 vCPUs (Intel Xeon).", "Together these used 12 vCPU-minutes."]}}